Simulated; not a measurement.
{"formula": "K2Ag2HfS4", "space_group": "C222", "property": "spin–orbit splittings at the band edges", "method": {"name": "r²SCAN with spin–orbit coupling", "program": "dft", "known_error": "In our tests on 11 semiconductors with no atom heavier than tellurium, r²SCAN's split-off energies were typically 5% under the measured ones (in Carrier and Wei, arXiv:cond-mat/0403409), while its gaps are usually too narrow, and its spin splittings have had only one test against measurement (Sakano et al., arXiv:1205.3005)."}, "notes": ["The bands, and so the gap, were made self-consistent with spin–orbit coupling, with no atom moved.", "Coordinates of k are in the reciprocal axes of the conventional cell.", "The remaining notes are on the crystal's structure and ground state.", "r²SCAN+rVV10 puts Cu's and Ag's filled d levels too high, so such a compound's gap is typically 0.6 to 1.1 eV too narrow, and can close."], "structure": {"cell": {"a": 5.972, "b": 13.038, "c": 5.945}, "sites": [["K", "4k", 0.25, 0.25, 0.2642], ["Ag", "2a", 0, 0, 0], ["Ag", "2c", 0.5, 0, 0.5], ["Hf", "2b", 0, 0.5, 0], ["S", "8l", 0.2272, 0.3887, 0.7727]], "relaxed_in": "r²SCAN+rVV10", "starting_structure": "a calculated one, made by putting other elements into a structure from the Materials Project or the Crystallography Open Database and relaxing it with the learned potential PET-OMat"}, "values": {"r²SCAN_gap_without_the_coupling_eV": 2.29, "r²SCAN_gap_with_the_coupling_eV": 2.28, "valence_top_at": "near k = (0.49, 0.04, 0.49)", "conduction_bottom_at": "Γ", "valence_spin_splitting_meV": 10, "conduction_spin_splitting_meV": 0, "conduction_spin_splitting_coefficient_α_eV_Å": "under 0.05"}, "ground_state": {"method": "r²SCAN+rVV10", "program": "dft", "energy_above_hull_meV_per_atom": 44, "magnetic_order": "none"}, "notes_on_the_results": {"notes": ["Without the coupling, neither edge is a threefold level that lies clear of the other bands, so no split-off energy is given.", "Spins at the valence edge: the band's two branches lie 10 meV apart. The edge is a valley away from the k-points at which time reversal makes them meet, so it has no linear coefficient. Of such points the band comes nearest to the edge at the zone-boundary point k = (0.5, 0.5, 0.5), 4.7 meV lower, near which its branches part by 2αk, with α of 0.08 eV Å roughly across [2 −3 0] and next to nothing along it.", "Spins at the conduction edge: the band's two branches lie within 1 meV of each other. Near Γ they have no splitting that is linear in k, or one with a coefficient under 0.05 eV Å. The fit gives about 0.030, which is too small to be resolved here."]}, "run_times": {"this_property": ["r²SCAN single point, 2 runs (9 atoms): 13 s (36 k-points) and 30 s (200 k-points) on 4 vCPUs (Intel Xeon).", "r²SCAN single point with band energies, 2 runs (9 atoms, 36 k-points): 16 s (bands at 9 k-points) and 33 s (bands at 59 k-points) on 4 vCPUs (Intel Xeon).", "r²SCAN+SOC single point with band energies (9 atoms, 36 k-points, with a search for the band edges over many further k-points): 40 s on 16 vCPUs (Intel Xeon).", "Together these used 17 vCPU-minutes."]}}